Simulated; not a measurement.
{"formula": "Zn6Ga12Al", "space_group": "R-3", "property": "relaxed structure and formation energy", "method": {"name": "r²SCAN", "program": "dft", "known_error": "On alloys and other crystals with few anions or none in our tests, it missed measured formation enthalpies by 0.05 eV per atom and volumes by 1.5% on average. Its competing phases and elements may have used any of our builds. Put on one zero, their energies agreed within 0.13 meV per atom in nine of ten, but about one magnetic run in fifty ended in another state."}, "notes": ["The hull is built from a list of measured and predicted phases of these elements, in the same method. Most of those were relaxed by a learned potential and then loosely by DFT, which in a few left the potential's cell as it was.", "The states at the Fermi level are averaged over about 0.1 eV.", "A label such as Ga1 counts that element's sites, in the structure's order.", "The formation energy is relative to hcp Zn, α-Ga and fcc Al.", "Our list of phases has no other structure of this formula, so none was compared."], "structure": {"cell": {"a": 10.77, "c": 10}, "sites": [["Zn", "18f", 0.0311, 0.1547, 0.6964], ["Ga", "18f", 0.059, 0.2638, 0.4364], ["Ga", "18f", 0.0699, 0.4666, 0.5998], ["Al", "3a", 0, 0, 0]], "relaxed_in": "r²SCAN", "before_relaxation": {"source": "a calculated one from the Alexandria database", "space_group": "R-3", "cell": {"a": 11.083, "c": 9.875}, "sites": [["Zn", "18f", 0.029, 0.1503, 0.7004], ["Ga", "18f", 0.0643, 0.2676, 0.4415], ["Ga", "18f", 0.0665, 0.469, 0.608], ["Al", "3a", 0, 0, 0]]}}, "values": {"formation_energy_eV_per_atom": 0.081, "energy_above_hull_meV_per_atom": 81, "cohesive_energy_eV_per_atom": 2.37, "band_gap_eV": 0.0, "states_at_fermi_level_per_eV_per_atom": 0.32, "unenhanced_sommerfeld_coefficient_mJ_per_K2_per_mol_of_atoms": 0.74, "density_g_per_cm3": 6.23, "volume_Å3_per_atom": 17.62, "magnetic_order": "none", "dimensions_of_bonding": 3, "is_polar": false, "nearest_neighbours_Å": {"Zn–Ga": 2.58, "Ga–Al": 2.65}, "neighbours": {"Zn": "6 Ga at 2.58 to 2.81 Å and 2 Zn at 2.64 Å", "Ga1": "4 Zn at 2.58 to 2.81 Å and 5 Ga at 2.68 to 2.90 Å", "Ga2": "2 Zn at 2.59 and 2.65 Å, 1 Al at 2.65 Å and 5 Ga at 2.68 to 2.89 Å", "Al": "6 Ga at 2.65 Å"}, "shortest_distances_of_other_pairs_Å": {"Zn–Al": 3.4}, "lowest_mixture_of_other_formulas": [{"formula": "Ga", "share_of_atoms": 0.632}, {"formula": "Zn", "share_of_atoms": 0.316}, {"formula": "Al", "share_of_atoms": 0.053}], "energy_above_that_mixture_meV_per_atom": 81}, "notes_on_the_results": {"notes": ["DFT reaches this structure both by itself and after a learned potential has taken the relaxation's first steps. No distortion of lower symmetry was looked for, except any that an order of spins or orbitals brings, so the crystal may be unstable against one.", "No lower state came from starting with parallel spins."]}, "run_times": {"relaxation_and_ground_state": ["The learned potential PET-MAD, first guess at the structure, which DFT may not use (19 atoms): 14 s on 4 vCPUs (AMD EPYC).", "r²SCAN single point, 2 runs (19 atoms, spin-polarised): 28 s (54 k-points) and 40 s (28 k-points) on 4 vCPUs (Intel Xeon).", "r²SCAN single point, 4 runs (19 atoms): from 7 s (5×5×5 k-mesh, spin-polarised, light settings) to 26 s (7×7×7 k-mesh) on 16 vCPUs, summing to 60 s.", "r²SCAN relaxation, 3 runs (19 atoms): from 8 s (54 k-points, 4 steps) to 38 s (128 k-points, 6 steps) on 16 vCPUs (Intel Xeon), summing to 74 s.", "r²SCAN single point with band energies (19 atoms, 160 k-points, bands at 138 k-points): 30 s on 16 vCPUs (Intel Xeon).", "Together these used 49 vCPU-minutes."]}}